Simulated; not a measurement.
{"material": "amorphous SiO₂/largely crystalline HfO₂ with an oxide layer of 75% Ga and 25% Mo", "family": "dipole layers between amorphous silica and largely crystalline hafnia", "design": {"dopant": "Mo", "codopant": "Ga", "share": 75}, "added_cations_1e14_per_cm2": {"Ga": 5.44, "Mo": 1.81}, "method": "Learned potentials made this structure. NEP89 quenched the two films, and PET-MAD relaxed them, and then, with every mass set to 25 u, melted the middle of the stack at 5000 K, held it at 3200 K for 4.5 ps, cooled it to 1400 K in 9 ps and then to 100 K, and relaxed it. r²SCAN at 500 eV (PAW, Γ point, dipole correction) then relaxed it for up to 12 steps, towards 0.12 eV/Å. Atoms tagged 0 stayed where the potentials put them, and those tagged 2 moved as one body. The undoped stacks' and crystalline oxides' values were calculated beforehand in the DFT code, with the same PAW files. A threshold shift is the vacuum step of a blank, which is the same stack with a layer of HfO₂, less this stack's.", "check_against_measurements": "This method missed its check: for six elements, differences between mean shifts were 0.32 V off, where 0.25 was allowed and predicting no change gives 0.44. That supports a large change's direction, and not its size. The other quantities are unchecked. No measured shift was compared for Ga. No measured shift was compared for Mo.", "limits": "There is no silicon channel, gate metal or fixed charge, and the layer was put at the interface by hand. The potentials have no explicit long-range electrostatics. PET-MAD's energies favour large dipoles more than r²SCAN's do, so it probably exaggerates differences between layers. The slab's free faces can set its gap. The melt's height is fixed by an assumed volume for each oxide, which the added thickness mostly repeats.", "note": "This is one small glass. Its step scatters from glass to glass by 0.6 to 1.2 V, depending on the layer, so only the mean of many is a prediction. A state's shares are as the DFT code divides it among the atoms, and another division would give other shares.", "zero_of_the_shifts": "The blank only adds HfO₂ to HfO₂, which should shift nothing, yet its vacuum step lies 0.26 ± 0.05 V from that of the stack with no layer, for an unknown cause. So the zero of these shifts is unsure by about that much, and those from the blank were mostly more negative than the measured ones.", "threshold_shift_of_all_cells_V": {"mean": 0.204, "standard_error": 0.068, "cells": 126, "mean_from_the_stack_with_no_layer": 0.467}, "r2SCAN": {"vacuum_step_hafnia_less_silica_eV": -2.609, "slab_gap_eV": 2.622, "highest_filled_state_shares": {"Si": 0.04, "O": 0.95, "Hf": 0.0, "Mo": 0.0, "Ga": 0.01}, "lowest_empty_state_shares": {"Si": 0.01, "O": 0.37, "Hf": 0.03, "Mo": 0.58, "Ga": 0.01}, "threshold_shift_V": 0.677, "largest_force_left_eV_per_angstrom": 0.113, "dopants": {"Ga": {"effective_coordination_number": 3.73, "oxygen_bond_angstrom": 1.835, "share_of_its_oxygens_on_Si": 0.41, "share_of_its_oxygens_on_Hf": 0.35}, "Mo": {"effective_coordination_number": 4.03, "oxygen_bond_angstrom": 1.783, "share_of_its_oxygens_on_Si": 0.44, "share_of_its_oxygens_on_Hf": 0.11}}, "Si_O_Si_bridges": 42, "oxygens_on_one_Si": 12, "O_O_bonds": 0}, "structure_from_the_learned_potentials": {"cell_angstrom": [10.5, 10.5, 29.0], "elements": "Si O O O O Si Si O O O Si O Si O O Si Si O Si Si O O O O O O O Si O O Si O O O O O O O Si O Si Si O O Si O Si O O O O Si O O O O Si O O O Si O O Si O O Si O O Si Si Si O Hf Hf O O O O O O O O Hf O Hf O O O O O Hf O Hf O Hf O O O O O Hf Hf O O Hf Hf O O O O O Hf Hf O O O O Hf Hf O O O O Hf Hf O O O O Hf Hf O O Hf Hf O Hf Hf O O O Hf O Mo O Mo O O Ga O O O Ga O O Ga Ga Ga Ga O O O O O O O", "tags": "00000101101101110010101010110010110000110110010101101101111000011010010022122212111111222121212112212111221211122211112212211211122222211221221111111111111111111111111", "positions_angstrom": [[2.89, 8.423, 5.735], [7.888, 6.806, 6.084], [8.286, 2.009, 7.062], [9.665, 8.575, 5.587], [4.387, 8.602, 5.16], [0.584, 5.265, 11.691], [6.776, 9.222, 8.617], [3.653, 3.114, 10.552], [0.131, 5.028, 15.052], [8.072, 8.752, 7.753], [1.669, 9.103, 11.095], [1.808, 4.906, 10.687], [1.938, 3.24, 6.802], [6.989, 0.378, 9.088], [8.713, 3.718, 10.089], [8.771, 5.302, 9.826], [1.843, 8.073, 8.276], [3.144, 2.26, 6.323], [9.458, 8.461, 12.659], [1.388, 6.0, 6.277], [6.011, 2.225, 10.632], [4.971, 0.527, 5.57], [0.32, 8.684, 11.862], [1.742, 9.541, 5.378], [10.411, 4.001, 12.486], [8.966, 5.626, 8.272], [9.965, 5.963, 10.735], [6.23, 5.574, 12.911], [0.643, 9.047, 7.735], [0.4, 2.81, 6.498], [0.295, 1.113, 10.084], [2.182, 4.626, 6.04], [4.53, 8.578, 14.086], [5.948, 6.974, 12.072], [7.006, 9.18, 5.325], [5.868, 2.868, 6.014], [1.496, 6.551, 7.809], [10.315, 5.756, 5.98], [3.061, 9.202, 13.817], [6.334, 8.381, 9.877], [8.16, 8.385, 6.159], [4.914, 2.977, 11.584], [8.59, 0.719, 19.952], [10.125, 0.452, 6.108], [8.85, 5.644, 6.648], [1.078, 2.472, 10.526], [0.329, 9.528, 6.198], [2.077, 8.095, 9.878], [4.987, 1.571, 8.074], [9.569, 1.122, 11.148], [1.996, 8.107, 14.374], [9.874, 1.693, 7.079], [1.363, 10.45, 10.27], [7.832, 5.364, 13.03], [2.157, 7.042, 5.3], [8.278, 8.159, 11.612], [7.014, 7.395, 10.962], [4.888, 5.97, 19.556], [9.575, 7.5, 13.952], [5.635, 9.435, 7.49], [4.702, 1.822, 6.481], [6.578, 3.609, 8.376], [3.113, 8.473, 7.352], [5.404, 7.519, 14.938], [8.163, 5.724, 16.054], [1.97, 3.516, 8.387], [2.205, 3.516, 9.991], [10.328, 1.296, 8.564], [8.047, 4.34, 6.184], [6.238, 1.888, 9.072], [7.188, 3.207, 6.906], [5.518, 9.542, 5.877], [3.39, 2.07, 22.012], [10.39, 0.6, 23.405], [1.423, 7.548, 18.338], [6.886, 2.07, 22.017], [5.135, 4.557, 23.782], [5.141, 6.998, 23.833], [5.156, 8.754, 20.153], [5.142, 9.807, 23.778], [1.682, 0.717, 19.952], [8.602, 5.977, 20.07], [8.638, 8.707, 20.193], [3.319, 9.979, 19.67], [6.929, 8.843, 18.205], [10.39, 4.924, 19.694], [10.387, 4.598, 21.825], [10.384, 7.321, 22.02], [10.395, 9.849, 21.821], [0.166, 3.714, 18.101], [1.642, 9.804, 23.776], [5.283, 7.601, 18.353], [3.387, 4.598, 21.827], [3.386, 4.684, 19.782], [10.388, 2.072, 22.019], [6.841, 4.863, 19.658], [1.562, 8.7, 20.163], [3.388, 7.319, 22.022], [8.636, 4.557, 23.781], [10.321, 8.821, 18.191], [6.892, 7.317, 22.014], [1.622, 2.188, 18.511], [8.596, 7.459, 18.614], [10.364, 1.135, 18.256], [1.642, 1.746, 23.829], [3.391, 0.6, 23.404], [5.074, 2.169, 18.225], [8.634, 7.002, 23.84], [6.917, 8.259, 14.963], [6.693, 3.661, 17.924], [8.608, 3.479, 19.952], [3.394, 9.844, 21.822], [6.888, 5.851, 23.409], [8.636, 3.187, 22.307], [5.221, 3.436, 20.107], [1.814, 5.957, 19.575], [1.518, 2.362, 16.32], [6.611, 3.552, 14.695], [6.887, 0.602, 23.408], [8.638, 8.437, 22.305], [4.988, 0.739, 19.693], [1.636, 4.554, 23.781], [8.642, 9.81, 23.773], [6.93, 6.344, 18.288], [8.617, 2.144, 18.383], [1.637, 8.435, 22.305], [3.318, 8.463, 18.299], [6.886, 1.131, 18.122], [1.708, 6.72, 16.517], [5.136, 1.75, 23.835], [5.137, 3.19, 22.307], [5.141, 8.435, 22.306], [1.632, 6.996, 23.835], [6.888, 9.847, 21.824], [10.383, 5.85, 23.41], [6.832, 10.192, 19.697], [1.59, 3.456, 20.2], [1.639, 3.188, 22.305], [3.385, 5.849, 23.412], [8.967, 9.894, 13.387], [8.636, 1.75, 23.834], [6.889, 4.595, 21.826], [10.364, 10.15, 19.726], [4.638, 1.972, 16.107], [7.781, 9.855, 14.783], [6.592, 0.6, 14.51], [1.65, 6.304, 14.727], [2.826, 9.325, 12.202], [3.166, 0.819, 17.866], [0.087, 3.57, 16.196], [8.879, 2.873, 16.416], [2.833, 0.079, 14.608], [5.566, 6.045, 14.325], [5.501, 2.201, 14.473], [1.162, 6.188, 12.863], [10.227, 6.33, 18.243], [8.901, 5.868, 14.421], [7.407, 4.097, 16.184], [2.945, 1.215, 15.974], [9.497, 2.89, 11.451], [7.404, 6.05, 10.195], [3.375, 3.423, 18.247], [4.909, 7.38, 16.439], [4.603, 2.11, 12.91], [8.629, 10.2, 16.192], [5.469, 4.414, 12.088], [2.992, 5.321, 14.648]]}, "structure_after_r2SCAN": {"cell_angstrom": [10.5, 10.5, 29.0], "elements": "Si O O O O Si Si O O O Si O Si O O Si Si O Si Si O O O O O O O Si O O Si O O O O O O O Si O Si Si O O Si O Si O O O O Si O O O O Si O O O Si O O Si O O Si O O Si Si Si O Hf Hf O O O O O O O O Hf O Hf O O O O O Hf O Hf O Hf O O O O O Hf Hf O O Hf Hf O O O O O Hf Hf O O O O Hf Hf O O O O Hf Hf O O O O Hf Hf O O Hf Hf O Hf Hf O O O Hf O Mo O Mo O O Ga O O O Ga O O Ga Ga Ga Ga O O O O O O O", "tags": "00000101101101110010101010110010110000110110010101101101111000011010010022122212111111222121212112212111221211122211112212211211122222211221221111111111111111111111111", "positions_angstrom": [[2.89, 8.423, 5.735], [7.888, 6.806, 6.084], [8.286, 2.009, 7.062], [9.665, 8.575, 5.587], [4.387, 8.602, 5.16], [0.472, 5.198, 11.694], [6.776, 9.222, 8.617], [3.593, 3.103, 10.493], [-0.245, 4.968, 15.015], [8.072, 8.752, 7.753], [1.511, 9.034, 11.086], [1.708, 4.865, 10.704], [1.938, 3.24, 6.802], [6.979, 0.386, 9.108], [8.674, 3.697, 10.048], [8.712, 5.287, 9.809], [1.843, 8.073, 8.276], [3.144, 2.26, 6.323], [9.319, 8.439, 12.736], [1.388, 6.0, 6.277], [5.966, 2.261, 10.637], [4.971, 0.527, 5.57], [0.153, 8.665, 11.884], [1.742, 9.541, 5.378], [10.291, 3.939, 12.48], [8.966, 5.626, 8.272], [9.869, 5.943, 10.768], [5.966, 5.605, 12.946], [0.643, 9.047, 7.735], [0.4, 2.81, 6.498], [0.245, 1.078, 10.082], [2.182, 4.626, 6.04], [4.444, 8.887, 14.032], [5.76, 6.937, 11.989], [7.006, 9.18, 5.325], [5.868, 2.868, 6.014], [1.496, 6.551, 7.809], [10.315, 5.756, 5.98], [2.87, 9.18, 13.787], [6.322, 8.376, 9.868], [8.16, 8.385, 6.159], [4.808, 2.959, 11.554], [7.964, 0.646, 19.842], [10.125, 0.452, 6.108], [8.85, 5.644, 6.648], [1.033, 2.431, 10.535], [0.329, 9.528, 6.198], [1.975, 8.039, 9.89], [4.987, 1.571, 8.074], [9.505, 1.075, 11.13], [2.116, 7.87, 14.383], [9.874, 1.693, 7.079], [1.274, 10.391, 10.268], [7.555, 5.376, 13.176], [2.157, 7.042, 5.3], [8.11, 8.098, 11.745], [6.905, 7.353, 10.965], [4.239, 5.889, 19.429], [9.505, 7.454, 14.008], [5.635, 9.435, 7.49], [4.702, 1.822, 6.481], [6.578, 3.609, 8.376], [3.113, 8.473, 7.352], [5.153, 7.709, 14.884], [7.776, 5.824, 16.13], [1.97, 3.516, 8.387], [2.135, 3.496, 9.983], [10.328, 1.296, 8.564], [8.047, 4.34, 6.184], [6.227, 1.9, 9.077], [7.188, 3.207, 6.906], [5.518, 9.542, 5.877], [2.751, 1.99, 21.91], [9.75, 0.52, 23.303], [0.798, 7.478, 18.286], [6.246, 1.989, 21.915], [4.496, 4.477, 23.68], [4.502, 6.918, 23.731], [4.541, 8.679, 20.057], [4.502, 9.726, 23.676], [1.074, 0.63, 19.845], [7.964, 5.885, 19.943], [8.011, 8.615, 20.085], [2.708, 9.911, 19.57], [6.325, 8.78, 18.115], [9.778, 4.829, 19.593], [9.748, 4.518, 21.723], [9.745, 7.241, 21.918], [9.756, 9.769, 21.719], [-0.369, 3.662, 17.99], [1.003, 9.724, 23.674], [4.664, 7.554, 18.259], [2.748, 4.518, 21.724], [2.755, 4.604, 19.681], [9.748, 1.992, 21.917], [6.202, 4.795, 19.563], [0.926, 8.63, 20.078], [2.749, 7.239, 21.92], [7.996, 4.477, 23.678], [9.698, 8.751, 18.088], [6.253, 7.237, 21.912], [1.024, 2.101, 18.408], [7.972, 7.35, 18.473], [9.754, 1.088, 18.189], [1.003, 1.665, 23.726], [2.751, 0.519, 23.301], [4.473, 2.099, 18.138], [7.995, 6.922, 23.738], [6.703, 8.367, 15.006], [6.137, 3.601, 17.852], [8.009, 3.386, 19.845], [2.755, 9.764, 21.72], [6.249, 5.771, 23.307], [7.997, 3.107, 22.205], [4.594, 3.36, 20.013], [1.2, 5.878, 19.512], [0.95, 2.239, 16.221], [5.969, 3.737, 14.77], [6.248, 0.522, 23.306], [7.998, 8.357, 22.203], [4.37, 0.667, 19.606], [0.996, 4.474, 23.679], [8.003, 9.73, 23.671], [6.274, 6.265, 18.188], [7.989, 2.066, 18.258], [0.998, 8.355, 22.202], [2.701, 8.385, 18.224], [6.262, 1.055, 18.026], [1.169, 6.719, 16.48], [4.496, 1.67, 23.733], [4.498, 3.109, 22.205], [4.502, 8.355, 22.204], [0.992, 6.916, 23.732], [6.249, 9.767, 21.722], [9.744, 5.77, 23.308], [6.22, 10.113, 19.598], [0.97, 3.361, 20.107], [1.0, 3.107, 22.203], [2.746, 5.769, 23.31], [8.819, 9.866, 13.485], [7.997, 1.67, 23.732], [6.25, 4.515, 21.724], [9.732, 10.072, 19.619], [4.132, 1.876, 16.019], [7.535, 9.987, 14.787], [6.395, 0.756, 14.433], [1.391, 6.196, 14.739], [2.663, 9.23, 12.186], [2.593, 0.749, 17.768], [-0.433, 3.495, 16.099], [8.314, 2.9, 16.324], [2.328, -0.012, 14.538], [5.228, 6.231, 14.269], [5.11, 2.226, 14.469], [1.045, 6.111, 12.878], [9.64, 6.257, 18.191], [8.636, 5.925, 14.525], [6.91, 4.226, 16.18], [2.421, 1.154, 15.875], [9.424, 2.84, 11.401], [7.345, 6.02, 10.204], [2.768, 3.347, 18.145], [4.482, 7.569, 16.314], [4.402, 2.05, 12.827], [8.284, 10.402, 16.234], [5.268, 4.404, 12.128], [2.616, 5.071, 14.896]]}, "run_times": ["melt and quench of 2 cells with the learned potential PET-MAD, 64 runs (167 atoms): 2,276 to 6,122 s each on 4 vCPUs (AMD EPYC, Intel Xeon).", "r²SCAN relaxation, 128 runs (167 atoms): 87 to 890 s each on 16 vCPUs (AMD EPYC, Intel Xeon).", "HSE06 single point, 4 runs (167 atoms): 673 to 1,024 s each on 16 vCPUs (AMD EPYC, Intel Xeon)."]}